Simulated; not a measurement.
{"formula": "NbPd6Au", "space_group": "P4/mmm", "property": "Bader charges", "method": {"name": "r²SCAN, with Bader's analysis of the density", "program": "our DFT code", "known_error": "In our tests on over 100 crystals, our DFT code's and VASP's mean charges of an element differed by 0.01 e in the median, and by about 0.3 e at most, in perchlorates, where our DFT code's match a calculation with all the electrons."}, "notes": ["Sites are numbered by element in the order of the structure's list, and are given only where an element's atoms differ by 0.05 e or more.", "A Bader charge is not an oxidation state: in a salt it's usually smaller, and in an alloy it also counts how the atoms share the space.", "Our own script averages the atoms' charges, and gives any maximum of the density on a bond between two like atoms of a non-metal or metalloid to those atoms.", "Electrons between the atoms, as in an electride, count as an atom's unless the density has a maximum there.", "The values leave out spin–orbit coupling."], "values": {"mean_charges_e": {"Nb": 1.59, "Pd": -0.23, "Au": -0.23}, "charges_of_unlike_sites_e": {"Pd1": -0.4, "Pd2": 0.0, "Pd3": -0.24}, "mean_basin_volumes_Å3": {"Nb": 12.4, "Pd": 15.5, "Au": 17.9}}, "structure": {"cell": {"a": 3.944, "c": 7.938}, "sites": [["Nb", "1a", 0, 0, 0], ["Pd", "1c", 0.5, 0.5, 0], ["Pd", "1d", 0.5, 0.5, 0.5], ["Pd", "4i", 0, 0.5, 0.2391], ["Au", "1b", 0, 0, 0.5]], "relaxed_in": "r²SCAN", "starting_structure": "a calculated one from the Alexandria database"}, "ground_state": {"method": "r²SCAN", "program": "our DFT code", "energy_above_hull_meV_per_atom": 0, "magnetic_order": "none"}, "run_times": {"this_property": ["Our DFT code, r²SCAN single point with Bader charges (8 atoms, 810 k-points): 20 s on 4 vCPUs (AMD EPYC)."]}}